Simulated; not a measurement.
{"formula": "Ag4BeF6", "space_group": "Cc", "property": "Bader charges", "method": {"name": "r²SCAN, with Bader's analysis of the density", "program": "our DFT code", "known_error": "In our tests on over 100 crystals, our DFT code's and VASP's mean charges of an element differed by 0.01 e in the median, and by about 0.3 e at most, in perchlorates, where our DFT code's match a calculation with all the electrons."}, "notes": ["Sites are numbered by element in the order of the structure's list, and are given only where an element's atoms differ by 0.05 e or more.", "A Bader charge is not an oxidation state: in a salt it's usually smaller, and in an alloy it also counts how the atoms share the space.", "Our own script averages the atoms' charges, and gives any maximum of the density on a bond between two like atoms of a non-metal or metalloid to those atoms.", "The remaining notes are on the crystal's structure and ground state.", "r²SCAN puts Cu's and Ag's filled d levels too high, so such a compound's gap is typically 1 to 2 eV too narrow, and can close."], "structure": {"cell": {"a": 8.758, "b": 6.757, "c": 10.6, "beta": 107.5}, "sites": [["Ag", "4a", 0, 0.1125, 0], ["Ag", "4a", 0.074, 0.3053, 0.2645], ["Ag", "4a", 0.26, 0.3374, 0.6277], ["Ag", "4a", 0.3098, 0.1296, 0.8812], ["Be", "4a", 0.423, 0.2286, 0.1863], ["F", "4a", 0.0389, 0.0931, 0.6966], ["F", "4a", 0.1723, 0.1409, 0.455], ["F", "4a", 0.2513, 0.2905, 0.1056], ["F", "4a", 0.2898, 0.4565, 0.8376], ["F", "4a", 0.432, 0.1525, 0.3256], ["F", "4a", 0.4775, 0.056, 0.111]], "relaxed_in": "r²SCAN", "starting_structure": "a calculated one from the Alexandria database"}, "values": {"mean_charges_e": {"Ag": 0.75, "Be": 1.78, "F": -0.8}, "charges_of_unlike_sites_e": {"F1": -0.84, "F2": -0.72, "F3": -0.85, "F4": -0.72, "F5": -0.84, "F6": -0.83}, "mean_basin_volumes_Å3": {"Ag": 17.8, "Be": 1.3, "F": 12.9}}, "ground_state": {"method": "r²SCAN", "program": "our DFT code", "energy_above_hull_meV_per_atom": 16, "magnetic_order": "none"}, "run_times": {"this_property": ["Our DFT code, r²SCAN single point with Bader charges (22 atoms, 147 k-points): 37 s on 16 vCPUs (Intel Xeon)."]}}